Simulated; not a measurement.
{"formula": "CaRh2GaSn", "space_group": "P4/nmm", "property": "Mössbauer parameters", "of": {"nucleus": "119Sn"}, "method": {"name": "r²SCAN", "program": "dft", "known_error": "In our tests its isomer shifts missed 27 measured ones by 0.12 mm/s on average, and its splittings were typically a quarter off, and too large for tin(II)."}, "notes": ["The parameters are for atoms at rest. Velocities are for the γ ray of 23.87 keV. The splitting has the sign of eQVzz, for the excited level's tabulated quadrupole moment Q of −132 mb (Stone, IAEA, INDC(NDS)-0833, 2021).", "The isomer shift is against CaSnO₃ or SnO₂, from the density at the nucleus by a straight line that is fitted to the measured shifts of 27 sites. How well it ranks similar crystals hasn't been tested.", "Spin–orbit coupling is left out, which can move the gradients at and beside Sn. In our tests it moved some heavy elements' by next to nothing, and Bi's in Bi₂Se₃ by over half."], "values": {"sites": {"Sn": {"isomer_shift_mm_per_s": 1.69, "quadrupole_splitting_mm_per_s": 0.62, "Vzz_1e21_V_per_m2": -7.53, "asymmetry": 0, "Vzz_axis": "along c"}}}, "structure": {"origin_choice": 2, "cell": {"a": 4.415, "c": 10.062}, "sites": [["Ca", "2c", 0.25, 0.25, 0.2225], ["Rh", "2a", 0.75, 0.25, 0], ["Rh", "2c", 0.25, 0.25, 0.6433], ["Ga", "2c", 0.25, 0.25, 0.8878], ["Sn", "2b", 0.75, 0.25, 0.5]], "relaxed_in": "r²SCAN", "starting_structure": "a calculated one from the Open Quantum Materials Database"}, "ground_state": {"method": "r²SCAN", "program": "dft", "energy_above_hull_meV_per_atom": 47, "magnetic_order": "none"}, "notes_on_the_results": {"notes": ["By Löwdin's projections, Sn's valence shell holds 1.34 s and 2.67 p electrons, of which the p orbital along the axis of Vzz holds 1.00 electrons, and the two across it 0.84 each on average. These counts move charge from anions to cations, so they compare only between sites with like neighbours, and to about 0.03 electron. In our tests an imbalance of under 0.2 electron followed the gradient poorly. In a few test crystals an s electron was worth about +3.6 mm/s of shift, and a p electron −0.4."]}, "run_times": {"this_property": ["r²SCAN single point with electric field gradients (10 atoms, 2,028 k-points): 14 s on 16 vCPUs (AMD EPYC).", "r²SCAN single point with electric field gradients (10 atoms, 968 k-points): 47 s on 4 vCPUs (Intel Xeon).", "r²SCAN single point (10 atoms, 432 k-points): 40 s on 4 vCPUs (Intel Xeon).", "Together these used 9.5 vCPU-minutes."]}}